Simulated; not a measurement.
{"formula": "Cs2MoS4", "space_group": "Pnma", "property": "surface energy and band edges", "of": {"face": "(1 0 0)", "termination": "CsS, with CsS2 at 1.25 Å beneath it as cut"}, "method": {"name": "r²SCAN+rVV10 on a slab, with HSE06 for the band edges that are marked so", "program": "dft", "known_error": "In our tests on ten faces, ionisation energies were on average 0.4 eV off in HSE06 and 0.8 in r²SCAN, and up to 1.1 and 1.7 too low (MgO), and seven faces' affinities 0.3 and 0.4 eV off on average, and up to 0.9 and 1.2; the surface energy is untested."}, "notes": ["The cut breaks 15.3 Cs–S (3.44 to 3.74 Å) bonds per nm², for the two new faces together.", "The slab is bare and stoichiometric. A learned potential (PET-OMat) chose its cut and starting positions, from which r²SCAN+rVV10 relaxed it, with its middle held. A reconstruction may have been missed.", "The remaining notes are on the crystal's structure and ground state.", "The gap in r²SCAN+rVV10 is typically 20 to 30% too narrow, by our tests."], "values": {"surface_energy_J_per_m2": 0.26, "ionisation_energy_eV": 5.3, "electron_affinity_eV": 3.33, "ionisation_energy_hse06_eV": 5.63, "electron_affinity_hse06_eV": 3.08, "gap_at_face_eV": 1.97, "tensile_surface_stress_averaged_over_directions_N_per_m": 0.2, "outer_atoms_move_out_from_slab_middle_A": {"S": -0.01, "Cs": -0.09}}, "structure": {"cell": {"a": 10.013, "b": 7.2, "c": 12.705}, "sites": [["Cs", "4c", 0.0377, 0.25, 0.168], ["Cs", "4c", 0.3405, 0.25, 0.8962], ["Mo", "4c", 0.2507, 0.25, 0.5786], ["S", "4c", 0.209, 0.25, 0.4097], ["S", "4c", 0.467, 0.25, 0.6073], ["S", "8d", 0.1611, 0.0034, 0.6492]], "relaxed_in": "r²SCAN+rVV10", "starting_structure": "a measured one from the Crystallography Open Database", "slab": {"atoms": 84, "thickness_A": 30.0, "surface_cell": {"a": 7.2, "b": 12.7, "gamma": 90.0}}}, "ground_state": {"method": "r²SCAN+rVV10", "program": "dft", "energy_above_hull_meV_per_atom": 0, "magnetic_order": "none"}, "run_times": {"this_property": ["The learned potential PET-OMat, first guess at the structure, which DFT may not use (28 atoms): 12 s on 4 vCPUs (AMD EPYC).", "The learned potential PET-OMat, screening and relaxations of candidate slabs, 3 runs (at most 128 atoms): from 2.1 min (1 face) to 14 min (13 faces) on 16 vCPUs (AMD EPYC), summing to 19 min.", "r²SCAN+rVV10 relaxation in a fixed cell (28 atoms, 6 k-points, cell with vacuum, 5 steps): 73 s on 4 vCPUs (Intel Xeon 6975P-C).", "r²SCAN+rVV10 relaxation in a fixed cell, 5 runs (cell with vacuum): from 24 s (56 atoms, 6 k-points, 4 steps) to 59 s (84 atoms, 6 k-points, 5 steps) on 16 vCPUs (AMD EPYC), summing to 3.2 min.", "r²SCAN+rVV10 single point, 4 runs (28 atoms): from 25 s (12 k-points) to 36 s (4 k-points, cell with vacuum) on 4 vCPUs, summing to 1.9 min.", "r²SCAN+rVV10 single point, 8 runs: from 10 s (28 atoms, 24 k-points) to 55 s (84 atoms, 6 k-points, cell with vacuum) on 16 vCPUs, summing to 3.7 min.", "r²SCAN+rVV10 single point with band energies, 4 runs: from 9 s (28 atoms, 18 k-points, bands at 1 k-point) to 1.8 min (84 atoms, 6 k-points, bands at 14 k-points, cell with vacuum) on 16 vCPUs (AMD EPYC), summing to 4.2 min.", "r²SCAN+rVV10 single point with band energies (28 atoms, 12 k-points, bands at 1 k-point): 18 s on 4 vCPUs (AMD EPYC).", "HSE06 single point with band energies (28 atoms, 8 k-points, bands at 1 k-point): 26 s on 32 vCPUs (AMD EPYC).", "HSE06 single point, 3 runs (cell with vacuum): from 35 s (28 atoms, 4 k-points) to 81 s (56 atoms, 2 k-points) on 16 vCPUs (AMD EPYC), summing to 3.0 min.", "Together these used 9.4 vCPU-hours.", "These runs were for 3 cuts of its faces together."]}}